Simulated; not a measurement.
{"series": "XPS lines: the dangling bonds of one stack, in a stack of SiO₂ on Si(001) (model 2)", "what_changes": "its site. The atom with the hole differs too, as each member says", "about": "These values are gathered from the members' own records, and the series may have further members that aren't given here. A pair of members is compared in the methods that have both. The methods disagree on it if two put it in opposite orders, each by more than any stated margin, and it's otherwise too close to tell if one is within that margin. Signs are counted likewise. A percentage is null where the mean size is within the margin. Agreement between methods doesn't show that they're right.", "quantities": [{"quantity": "the change that the defect makes in an atom's O 1s binding energy, in eV, with the defect in charge −1", "methods_and_checks": ["XPS binding energies by ΔSCF in VASP 6.6.1, with plane waves to 420 eV and PAW potentials, in the screened hybrid HSE06, the meta-GGA r²SCAN and the GGA PBEsol, each self-consistent. A binding energy is the total energy with one core electron taken from one atom, less the ground state's, with the atoms held. The valence electrons relax about the hole. The hole is spherical and has no spin, and the other core electrons are frozen, so there are no multiplets, spin–orbit splittings, satellites or widths. The structures were relaxed beforehand in our DFT code's HSE06. The runs have the one k-point (¼, ¼, ¼). The electron leaves the cell, and the hole's periodic images are removed by this study's own solution of Komsa and Pasquarello's model, with the layers' calculated optical permittivities. That leaves a lone hole at its nearest interface, with the thick layer on each side going on for ever, and with any layer of under 8.5 Å between them as it is. No layer has free carriers. The defect has the lowest form that a search found near its site, from starts that were built by rule or proposed by learned potentials. It's named as it was built, and its bonds show what it became. Only a few of the added and near atoms have a hole. Most near ones were picked for a bond to an added atom or for the largest change of their potential in our DFT code, so they aren't typical. Each charge has the spin that a search for lower electronic states found in our DFT code, and keeps it with the hole. Of the charges that stayed at the defect, those given are up to three that HSE06 has lowest as the Fermi level crosses the gap of Si, with the one at its top, and the neutral one of a bare O vacancy. None under −4 was tried, and those over +4 only for some impurities and added protons. The defect's own images are removed by that model too, with static permittivities, and its cell is lined up with the clean stack at the far atoms. Each binding energy is calculated as a difference from the same line in a gas, and put on an absolute scale by the measured O 1s at 539.9 eV in H₂O (as given in Huang, J. Chem. Theory Comput., 20, 7990, 2024). A shift uses no measured value. The valence edge of Si is its bulk's, at the layer's middle in the clean stack, in each functional's own bands, and a crystal's includes spin–orbit coupling. Its distance from this cell's last filled level is our DFT code's, with r²SCAN's for PBEsol. A measurement from the Fermi level is higher by that level's height over the edge. Against measurements, this study's HSE06 values (r²SCAN's at metals) were off on average by 0.32 eV (28.4%) in 55 shifts of atoms at interfaces or defects (with the right sign in 50 of the 51 of 0.3 eV or more), 0.33 eV (12.1%) in 16 shifts between layers (with the right sign in 16 of the 16 of 0.3 eV or more) and 0.42 eV (42% of a typical shift of 1 eV) in 38 lines counted from another element's or from a metal's Fermi level. Our marks are 25% with nine right signs in ten for each of the first two groups, and 0.5 eV for the third. By those, the first misses. Without GeO₂'s values, whose miss led us to change Ge's PAW file, the first group was 0.29 eV (26.6%) off, and the first misses. 49 more measured values have no calculated one. A measured peak's assignment to a bonding is itself often inferred, and some were measured on another shell, as Ga's and Ge's 3d. Of the shifts in the first two groups, O's 12 were 0.50 eV (32.1%) off. As a test of the frozen core, HSE06's shifts between gas molecules were set against all-electron ΔSCF in PySCF: O 1s was, on average over 15 shifts, 0.02 eV (1%) off. Each value is one atom's, in one small model, and atoms of one bonding differ by a few tenths of an eV in a glass. The core is frozen but for the hole."], "members": [{"member": "a dangling bond on O, backed by one Si (built at H143), 2.6 Å into the amorphous SiO₂ from interface 2: O142, 0.0 Å from the defect's centre, with bonds to two Si", "HSE06": -3.08, "r²SCAN": -3.08, "PBEsol": -2.86}, {"member": "a dangling bond on O, backed by one Si (built at H143), 2.6 Å into the amorphous SiO₂ from interface 2: O232, 3.6 Å from the defect's centre, with bonds to two Si", "HSE06": -2.17, "r²SCAN": -2.14, "PBEsol": -2.01}, {"member": "a dangling bond on Si, backed by three Si (a centre of the Pb family) (built at H132), 0.9 Å into the Si from interface 1: O221, 3.4 Å from the defect's centre, with bonds to two Si", "HSE06": -0.66, "r²SCAN": -0.63, "PBEsol": -0.56}, {"member": "a dangling bond on Si, backed by three Si (a centre of the Pb family) (built at H136), 1.2 Å into the Si from interface 2: O242, 3.2 Å from the defect's centre, with bonds to two Si", "HSE06": -0.76, "r²SCAN": -0.74, "PBEsol": -0.67}, {"member": "a dangling bond on Si, backed by three Si (a model of the Pb1 centre) (built at H139), 0.9 Å into the Si from interface 2: O227, 3.4 Å from the defect's centre, with bonds to two Si", "HSE06": -0.75, "r²SCAN": -0.72, "PBEsol": -0.65}], "agreement": {"margin": 0.1, "all methods": {"on_each_member's_sign": {"agree": 5, "disagree": 0}, "on_each_pair's_order": {"agree": 7, "disagree": 0, "too_close_to_tell": 3}}, "r²SCAN against HSE06": {"on_each_member's_sign": {"agree": 5, "disagree": 0}, "on_each_pair's_order": {"agree": 7, "disagree": 0, "too_close_to_tell": 3}, "mean_difference": 0.022, "mean_absolute_difference_as_percent_of_the_mean_size": 1.5, "mean_absolute_difference_in_changes_between_members_as_percent_of_their_mean_size": 1.1}, "PBEsol against HSE06": {"on_each_member's_sign": {"agree": 5, "disagree": 0}, "on_each_pair's_order": {"agree": 7, "disagree": 0, "too_close_to_tell": 3}, "mean_difference": 0.134, "mean_absolute_difference_as_percent_of_the_mean_size": 9.0, "mean_absolute_difference_in_changes_between_members_as_percent_of_their_mean_size": 5.1}}}, {"quantity": "the change that the defect makes in an atom's Si 2p binding energy, in eV, with the defect in charge −1", "methods_and_checks": ["XPS binding energies by ΔSCF in VASP 6.6.1, with plane waves to 420 eV and PAW potentials, in the screened hybrid HSE06, the meta-GGA r²SCAN and the GGA PBEsol, each self-consistent. A binding energy is the total energy with one core electron taken from one atom, less the ground state's, with the atoms held. The valence electrons relax about the hole. The hole is spherical and has no spin, and the other core electrons are frozen, so there are no multiplets, spin–orbit splittings, satellites or widths. The structures were relaxed beforehand in our DFT code's HSE06. The runs have the one k-point (¼, ¼, ¼). The electron leaves the cell, and the hole's periodic images are removed by this study's own solution of Komsa and Pasquarello's model, with the layers' calculated optical permittivities. That leaves a lone hole at its nearest interface, with the thick layer on each side going on for ever, and with any layer of under 8.5 Å between them as it is. No layer has free carriers. The defect has the lowest form that a search found near its site, from starts that were built by rule or proposed by learned potentials. It's named as it was built, and its bonds show what it became. Only a few of the added and near atoms have a hole. Most near ones were picked for a bond to an added atom or for the largest change of their potential in our DFT code, so they aren't typical. Each charge has the spin that a search for lower electronic states found in our DFT code, and keeps it with the hole. Of the charges that stayed at the defect, those given are up to three that HSE06 has lowest as the Fermi level crosses the gap of Si, with the one at its top, and the neutral one of a bare O vacancy. None under −4 was tried, and those over +4 only for some impurities and added protons. The defect's own images are removed by that model too, with static permittivities, and its cell is lined up with the clean stack at the far atoms. Each binding energy is calculated as a difference from the same line in a gas, and put on an absolute scale by the measured Si 2p at 107.3 eV in SiH₄ (as given in Ozaki, arXiv:1607.05544, 2016). A shift uses no measured value. The valence edge of Si is its bulk's, at the layer's middle in the clean stack, in each functional's own bands, and a crystal's includes spin–orbit coupling. Its distance from this cell's last filled level is our DFT code's, with r²SCAN's for PBEsol. A measurement from the Fermi level is higher by that level's height over the edge. Against measurements, this study's HSE06 values (r²SCAN's at metals) were off on average by 0.32 eV (28.4%) in 55 shifts of atoms at interfaces or defects (with the right sign in 50 of the 51 of 0.3 eV or more), 0.33 eV (12.1%) in 16 shifts between layers (with the right sign in 16 of the 16 of 0.3 eV or more) and 0.42 eV (42% of a typical shift of 1 eV) in 38 lines counted from another element's or from a metal's Fermi level. Our marks are 25% with nine right signs in ten for each of the first two groups, and 0.5 eV for the third. By those, the first misses. Without GeO₂'s values, whose miss led us to change Ge's PAW file, the first group was 0.29 eV (26.6%) off, and the first misses. 49 more measured values have no calculated one. A measured peak's assignment to a bonding is itself often inferred, and some were measured on another shell, as Ga's and Ge's 3d. Of the shifts in the first two groups, Si's 36 were 0.20 eV (10.8%) off. As a test of the frozen core, HSE06's shifts between gas molecules were set against all-electron ΔSCF in PySCF: Si 2p was, on average over 5 shifts, 0.26 eV (12%) too large. Each value is one atom's, in one small model, and atoms of one bonding differ by a few tenths of an eV in a glass. The core is frozen but for the hole."], "members": [{"member": "a dangling bond on O, backed by one Si (built at H143), 2.6 Å into the amorphous SiO₂ from interface 2: Si124, 1.8 Å from the defect's centre, with bonds to five O", "HSE06": -1.3, "r²SCAN": -1.27, "PBEsol": -1.22}, {"member": "a dangling bond on Si, backed by three Si (a centre of the Pb family) (built at H132), 0.9 Å into the Si from interface 1: Si123, 0.0 Å from the defect's centre, with bonds to three Si", "HSE06": -1.62, "r²SCAN": -1.59, "PBEsol": -1.35}, {"member": "a dangling bond on Si, backed by three Si (a centre of the Pb family) (built at H136), 1.2 Å into the Si from interface 2: Si4, 0.0 Å from the defect's centre, with bonds to three Si", "HSE06": -1.52, "r²SCAN": -1.5, "PBEsol": -1.27}, {"member": "a dangling bond on Si, backed by three Si (a model of the Pb1 centre) (built at H139), 0.9 Å into the Si from interface 2: Si10, 0.0 Å from the defect's centre, with bonds to three Si", "HSE06": -1.7, "r²SCAN": -1.67, "PBEsol": -1.43}], "agreement": {"margin": 0.1, "all methods": {"on_each_member's_sign": {"agree": 4, "disagree": 0}, "on_each_pair's_order": {"agree": 3, "disagree": 0, "too_close_to_tell": 3}}, "r²SCAN against HSE06": {"on_each_member's_sign": {"agree": 4, "disagree": 0}, "on_each_pair's_order": {"agree": 4, "disagree": 0, "too_close_to_tell": 2}, "mean_difference": 0.0275, "mean_absolute_difference_as_percent_of_the_mean_size": 1.8, "mean_absolute_difference_in_changes_between_members_as_percent_of_their_mean_size": 2.3}, "PBEsol against HSE06": {"on_each_member's_sign": {"agree": 4, "disagree": 0}, "on_each_pair's_order": {"agree": 3, "disagree": 0, "too_close_to_tell": 3}, "mean_difference": 0.218, "mean_absolute_difference_as_percent_of_the_mean_size": 14.2, "mean_absolute_difference_in_changes_between_members_as_percent_of_their_mean_size": 45.4}}}, {"quantity": "the change that the defect makes in an atom's O 1s binding energy, in eV, with the defect in charge +1", "methods_and_checks": ["XPS binding energies by ΔSCF in VASP 6.6.1, with plane waves to 420 eV and PAW potentials, in the screened hybrid HSE06, the meta-GGA r²SCAN and the GGA PBEsol, each self-consistent. A binding energy is the total energy with one core electron taken from one atom, less the ground state's, with the atoms held. The valence electrons relax about the hole. The hole is spherical and has no spin, and the other core electrons are frozen, so there are no multiplets, spin–orbit splittings, satellites or widths. The structures were relaxed beforehand in our DFT code's HSE06. The runs have the one k-point (¼, ¼, ¼). The electron leaves the cell, and the hole's periodic images are removed by this study's own solution of Komsa and Pasquarello's model, with the layers' calculated optical permittivities. That leaves a lone hole at its nearest interface, with the thick layer on each side going on for ever, and with any layer of under 8.5 Å between them as it is. No layer has free carriers. The defect has the lowest form that a search found near its site, from starts that were built by rule or proposed by learned potentials. It's named as it was built, and its bonds show what it became. Only a few of the added and near atoms have a hole. Most near ones were picked for a bond to an added atom or for the largest change of their potential in our DFT code, so they aren't typical. Each charge has the spin that a search for lower electronic states found in our DFT code, and keeps it with the hole. Of the charges that stayed at the defect, those given are up to three that HSE06 has lowest as the Fermi level crosses the gap of Si, with the one at its top, and the neutral one of a bare O vacancy. None under −4 was tried, and those over +4 only for some impurities and added protons. The defect's own images are removed by that model too, with static permittivities, and its cell is lined up with the clean stack at the far atoms. Each binding energy is calculated as a difference from the same line in a gas, and put on an absolute scale by the measured O 1s at 539.9 eV in H₂O (as given in Huang, J. Chem. Theory Comput., 20, 7990, 2024). A shift uses no measured value. The valence edge of Si is its bulk's, at the layer's middle in the clean stack, in each functional's own bands, and a crystal's includes spin–orbit coupling. Its distance from this cell's last filled level is our DFT code's, with r²SCAN's for PBEsol. A measurement from the Fermi level is higher by that level's height over the edge. Against measurements, this study's HSE06 values (r²SCAN's at metals) were off on average by 0.32 eV (28.4%) in 55 shifts of atoms at interfaces or defects (with the right sign in 50 of the 51 of 0.3 eV or more), 0.33 eV (12.1%) in 16 shifts between layers (with the right sign in 16 of the 16 of 0.3 eV or more) and 0.42 eV (42% of a typical shift of 1 eV) in 38 lines counted from another element's or from a metal's Fermi level. Our marks are 25% with nine right signs in ten for each of the first two groups, and 0.5 eV for the third. By those, the first misses. Without GeO₂'s values, whose miss led us to change Ge's PAW file, the first group was 0.29 eV (26.6%) off, and the first misses. 49 more measured values have no calculated one. A measured peak's assignment to a bonding is itself often inferred, and some were measured on another shell, as Ga's and Ge's 3d. Of the shifts in the first two groups, O's 12 were 0.50 eV (32.1%) off. As a test of the frozen core, HSE06's shifts between gas molecules were set against all-electron ΔSCF in PySCF: O 1s was, on average over 15 shifts, 0.02 eV (1%) off. Each value is one atom's, in one small model, and atoms of one bonding differ by a few tenths of an eV in a glass. The core is frozen but for the hole."], "members": [{"member": "a dangling bond on Si, backed by three O (built at H141), 1.5 Å into the amorphous SiO₂ from interface 1: O209, 1.8 Å from the defect's centre, with bonds to three Si", "HSE06": 2.46, "r²SCAN": 2.38, "PBEsol": 2.23}, {"member": "a dangling bond on Si, backed by three Si (a model of the Pb1 centre) (built at H139), 1.4 Å into the Si from interface 2: O227, 3.5 Å from the defect's centre, with bonds to two Si", "HSE06": 0.5, "r²SCAN": 0.39, "PBEsol": 0.34}, {"member": "a dangling bond on Si, backed by two O and one Si (built at H134), at interface 1: O256, 1.7 Å from the defect's centre, with bonds to two Si", "note": "With the defect in charge +1, the defect has rebonded, and left the site at which it was built.", "HSE06": 0.65, "r²SCAN": 0.56, "PBEsol": 0.51}], "agreement": {"margin": 0.1, "all methods": {"on_each_member's_sign": {"agree": 3, "disagree": 0}, "on_each_pair's_order": {"agree": 3, "disagree": 0}}, "r²SCAN against HSE06": {"on_each_member's_sign": {"agree": 3, "disagree": 0}, "on_each_pair's_order": {"agree": 3, "disagree": 0}, "mean_difference": -0.0933, "mean_absolute_difference_as_percent_of_the_mean_size": 7.8, "mean_absolute_difference_in_changes_between_members_as_percent_of_their_mean_size": 1.5}, "PBEsol against HSE06": {"on_each_member's_sign": {"agree": 3, "disagree": 0}, "on_each_pair's_order": {"agree": 3, "disagree": 0}, "mean_difference": -0.177, "mean_absolute_difference_as_percent_of_the_mean_size": 14.7, "mean_absolute_difference_in_changes_between_members_as_percent_of_their_mean_size": 4.6}}}, {"quantity": "the change that the defect makes in an atom's Si 2p binding energy, in eV, with the defect in charge +1", "methods_and_checks": ["XPS binding energies by ΔSCF in VASP 6.6.1, with plane waves to 420 eV and PAW potentials, in the screened hybrid HSE06, the meta-GGA r²SCAN and the GGA PBEsol, each self-consistent. A binding energy is the total energy with one core electron taken from one atom, less the ground state's, with the atoms held. The valence electrons relax about the hole. The hole is spherical and has no spin, and the other core electrons are frozen, so there are no multiplets, spin–orbit splittings, satellites or widths. The structures were relaxed beforehand in our DFT code's HSE06. The runs have the one k-point (¼, ¼, ¼). The electron leaves the cell, and the hole's periodic images are removed by this study's own solution of Komsa and Pasquarello's model, with the layers' calculated optical permittivities. That leaves a lone hole at its nearest interface, with the thick layer on each side going on for ever, and with any layer of under 8.5 Å between them as it is. No layer has free carriers. The defect has the lowest form that a search found near its site, from starts that were built by rule or proposed by learned potentials. It's named as it was built, and its bonds show what it became. Only a few of the added and near atoms have a hole. Most near ones were picked for a bond to an added atom or for the largest change of their potential in our DFT code, so they aren't typical. Each charge has the spin that a search for lower electronic states found in our DFT code, and keeps it with the hole. Of the charges that stayed at the defect, those given are up to three that HSE06 has lowest as the Fermi level crosses the gap of Si, with the one at its top, and the neutral one of a bare O vacancy. None under −4 was tried, and those over +4 only for some impurities and added protons. The defect's own images are removed by that model too, with static permittivities, and its cell is lined up with the clean stack at the far atoms. Each binding energy is calculated as a difference from the same line in a gas, and put on an absolute scale by the measured Si 2p at 107.3 eV in SiH₄ (as given in Ozaki, arXiv:1607.05544, 2016). A shift uses no measured value. The valence edge of Si is its bulk's, at the layer's middle in the clean stack, in each functional's own bands, and a crystal's includes spin–orbit coupling. Its distance from this cell's last filled level is our DFT code's, with r²SCAN's for PBEsol. A measurement from the Fermi level is higher by that level's height over the edge. Against measurements, this study's HSE06 values (r²SCAN's at metals) were off on average by 0.32 eV (28.4%) in 55 shifts of atoms at interfaces or defects (with the right sign in 50 of the 51 of 0.3 eV or more), 0.33 eV (12.1%) in 16 shifts between layers (with the right sign in 16 of the 16 of 0.3 eV or more) and 0.42 eV (42% of a typical shift of 1 eV) in 38 lines counted from another element's or from a metal's Fermi level. Our marks are 25% with nine right signs in ten for each of the first two groups, and 0.5 eV for the third. By those, the first misses. Without GeO₂'s values, whose miss led us to change Ge's PAW file, the first group was 0.29 eV (26.6%) off, and the first misses. 49 more measured values have no calculated one. A measured peak's assignment to a bonding is itself often inferred, and some were measured on another shell, as Ga's and Ge's 3d. Of the shifts in the first two groups, Si's 36 were 0.20 eV (10.8%) off. As a test of the frozen core, HSE06's shifts between gas molecules were set against all-electron ΔSCF in PySCF: Si 2p was, on average over 5 shifts, 0.26 eV (12%) too large. Each value is one atom's, in one small model, and atoms of one bonding differ by a few tenths of an eV in a glass. The core is frozen but for the hole."], "members": [{"member": "a dangling bond on Si, backed by three O (built at H141), 1.5 Å into the amorphous SiO₂ from interface 1: Si140, 0.0 Å from the defect's centre, with bonds to four O", "HSE06": 1.81, "r²SCAN": 1.73, "PBEsol": 1.56}, {"member": "a dangling bond on Si, backed by three O (built at H141), 1.5 Å into the amorphous SiO₂ from interface 1: Si146, 2.5 Å from the defect's centre, with bonds to three O and one Si", "HSE06": 1.33, "r²SCAN": 1.25, "PBEsol": 1.14}, {"member": "a dangling bond on Si, backed by two O and one Si (built at H134), at interface 1: Si133, 0.0 Å from the defect's centre, with bonds to three O and one Si", "note": "With the defect in charge +1, the defect has rebonded, and left the site at which it was built.", "HSE06": 1.03, "r²SCAN": 0.97, "PBEsol": 0.89}], "agreement": {"margin": 0.1, "all methods": {"on_each_member's_sign": {"agree": 3, "disagree": 0}, "on_each_pair's_order": {"agree": 3, "disagree": 0}}, "r²SCAN against HSE06": {"on_each_member's_sign": {"agree": 3, "disagree": 0}, "on_each_pair's_order": {"agree": 3, "disagree": 0}, "mean_difference": -0.0733, "mean_absolute_difference_as_percent_of_the_mean_size": 5.3, "mean_absolute_difference_in_changes_between_members_as_percent_of_their_mean_size": 2.6}, "PBEsol against HSE06": {"on_each_member's_sign": {"agree": 3, "disagree": 0}, "on_each_pair's_order": {"agree": 3, "disagree": 0}, "mean_difference": -0.193, "mean_absolute_difference_as_percent_of_the_mean_size": 13.9, "mean_absolute_difference_in_changes_between_members_as_percent_of_their_mean_size": 14.1}}}, {"quantity": "the change that the defect makes in an atom's O 1s binding energy, in eV, with the defect in charge 0", "methods_and_checks": ["XPS binding energies by ΔSCF in VASP 6.6.1, with plane waves to 420 eV and PAW potentials, in the screened hybrid HSE06, the meta-GGA r²SCAN and the GGA PBEsol, each self-consistent. A binding energy is the total energy with one core electron taken from one atom, less the ground state's, with the atoms held. The valence electrons relax about the hole. The hole is spherical and has no spin, and the other core electrons are frozen, so there are no multiplets, spin–orbit splittings, satellites or widths. The structures were relaxed beforehand in our DFT code's HSE06. The runs have the one k-point (¼, ¼, ¼). The electron leaves the cell, and the hole's periodic images are removed by this study's own solution of Komsa and Pasquarello's model, with the layers' calculated optical permittivities. That leaves a lone hole at its nearest interface, with the thick layer on each side going on for ever, and with any layer of under 8.5 Å between them as it is. No layer has free carriers. The defect has the lowest form that a search found near its site, from starts that were built by rule or proposed by learned potentials. It's named as it was built, and its bonds show what it became. Only a few of the added and near atoms have a hole. Most near ones were picked for a bond to an added atom or for the largest change of their potential in our DFT code, so they aren't typical. Each charge has the spin that a search for lower electronic states found in our DFT code, and keeps it with the hole. Of the charges that stayed at the defect, those given are up to three that HSE06 has lowest as the Fermi level crosses the gap of Si, with the one at its top, and the neutral one of a bare O vacancy. None under −4 was tried, and those over +4 only for some impurities and added protons. The defect's own images are removed by that model too, with static permittivities, and its cell is lined up with the clean stack at the far atoms. Each binding energy is calculated as a difference from the same line in a gas, and put on an absolute scale by the measured O 1s at 539.9 eV in H₂O (as given in Huang, J. Chem. Theory Comput., 20, 7990, 2024). A shift uses no measured value. The valence edge of Si is its bulk's, at the layer's middle in the clean stack, in each functional's own bands, and a crystal's includes spin–orbit coupling. Its distance from this cell's last filled level is our DFT code's, with r²SCAN's for PBEsol. A measurement from the Fermi level is higher by that level's height over the edge. Against measurements, this study's HSE06 values (r²SCAN's at metals) were off on average by 0.32 eV (28.4%) in 55 shifts of atoms at interfaces or defects (with the right sign in 50 of the 51 of 0.3 eV or more), 0.33 eV (12.1%) in 16 shifts between layers (with the right sign in 16 of the 16 of 0.3 eV or more) and 0.42 eV (42% of a typical shift of 1 eV) in 38 lines counted from another element's or from a metal's Fermi level. Our marks are 25% with nine right signs in ten for each of the first two groups, and 0.5 eV for the third. By those, the first misses. Without GeO₂'s values, whose miss led us to change Ge's PAW file, the first group was 0.29 eV (26.6%) off, and the first misses. 49 more measured values have no calculated one. A measured peak's assignment to a bonding is itself often inferred, and some were measured on another shell, as Ga's and Ge's 3d. Of the shifts in the first two groups, O's 12 were 0.50 eV (32.1%) off. As a test of the frozen core, HSE06's shifts between gas molecules were set against all-electron ΔSCF in PySCF: O 1s was, on average over 15 shifts, 0.02 eV (1%) off. Each value is one atom's, in one small model, and atoms of one bonding differ by a few tenths of an eV in a glass. The core is frozen but for the hole."], "members": [{"member": "a dangling bond on Si, backed by three O (built at H141), 2.6 Å into the amorphous SiO₂ from interface 1: O209, 3.5 Å from the defect's centre, with bonds to two Si", "HSE06": 0.01, "r²SCAN": 0.01, "PBEsol": 0.01}, {"member": "a dangling bond on Si, backed by three Si (a centre of the Pb family) (built at H132), 1.1 Å into the Si from interface 1: O221, 3.3 Å from the defect's centre, with bonds to two Si", "HSE06": 0.0, "r²SCAN": -0.01, "PBEsol": -0.02}, {"member": "a dangling bond on Si, backed by three Si (a centre of the Pb family) (built at H136), 1.3 Å into the Si from interface 2: O242, 3.3 Å from the defect's centre, with bonds to two Si", "HSE06": -0.02, "r²SCAN": -0.02, "PBEsol": -0.03}, {"member": "a dangling bond on Si, backed by three Si (a model of the Pb1 centre) (built at H139), 1.1 Å into the Si from interface 2: O227, 3.4 Å from the defect's centre, with bonds to two Si", "HSE06": -0.04, "r²SCAN": -0.04, "PBEsol": -0.05}], "agreement": {"margin": 0.1, "all methods": {"on_each_member's_sign": {"agree": 0, "disagree": 0, "too_close_to_tell": 4}, "on_each_pair's_order": {"agree": 0, "disagree": 0, "too_close_to_tell": 6}}, "r²SCAN against HSE06": {"on_each_member's_sign": {"agree": 0, "disagree": 0, "too_close_to_tell": 4}, "on_each_pair's_order": {"agree": 0, "disagree": 0, "too_close_to_tell": 6}, "mean_difference": -0.0025, "mean_absolute_difference_as_percent_of_the_mean_size": null, "mean_absolute_difference_in_changes_between_members_as_percent_of_their_mean_size": null}, "PBEsol against HSE06": {"on_each_member's_sign": {"agree": 0, "disagree": 0, "too_close_to_tell": 4}, "on_each_pair's_order": {"agree": 0, "disagree": 0, "too_close_to_tell": 6}, "mean_difference": -0.01, "mean_absolute_difference_as_percent_of_the_mean_size": null, "mean_absolute_difference_in_changes_between_members_as_percent_of_their_mean_size": null}}}]}